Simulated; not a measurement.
{"formula": "CsKMg2Bi2", "space_group": "P4mm", "property": "orbital make-up of the electronic states", "method": {"name": "r²SCAN+rVV10, with Löwdin's projections of the states", "program": "our DFT code", "known_error": "In our tests on 61 crystals, our DFT code and VASP agreed within 0.05 eV on a centre and 1 point on a share nine times in ten, but another choice of orbitals often changes a share by 10 to 60% of itself, and typically moves a centre by 0.1 eV, or by 0.3 for an early metal's d and 0.7 for a metal's p."}, "notes": ["Our DFT code projects the states on free atoms' orbitals, made orthogonal by Löwdin's method, and our own script averages over energy, so counts and shares are approximate.", "A shell's centre is the mean energy of the middle 80% of its filled states, over all its element's atoms, and its marks are the means around their 10% and 90% points. Its count includes its share of the bonds, so a formally empty shell has one too.", "Energies are from the valence-band top, and states are counted down to −17 eV. A shell may have gaps between its marks, so its centre is a mean and needn't be a level. Weight in a distant band can pull a mark far out, and the centre too.", "The shares of the highest filled and the lowest empty state are means over any states that are degenerate with them. Those within 0.3 eV can differ, since a flatter band nearby can outweigh that state.", "The empty d shell of Cs isn't projected on, so the other atoms' shares take in part of that weight.", "These states are calculated without spin–orbit coupling, which would split Bi 6p and Cs 5p, and could mix or swap the make-up of the band edges.", "The remaining notes are on the crystal's structure and ground state.", "The ground state's two gaps alone don't show whether spin–orbit coupling has inverted the bands.", "Without spin–orbit coupling, the gap in r²SCAN+rVV10 of a compound of Pb, Bi or Po can be far wider than the real one, as it is in PbTe and Bi₂Te₃.", "With spin–orbit coupling a gap in r²SCAN+rVV10 is usually too narrow, unless the bands are inverted, so it needn't be nearer the real one than the gap without."], "caution": "Some of these results are doubtful; see the notes after them.", "structure": {"cell": {"a": 4.938, "c": 8.839}, "sites": [["Cs", "1a", 0, 0, 0], ["K", "1b", 0.5, 0.5, 0.307], ["Mg", "2c", 0.5, 0, 0.636], ["Bi", "1a", 0, 0, 0.4422], ["Bi", "1b", 0.5, 0.5, 0.8251]], "relaxed_in": "r²SCAN+rVV10", "starting_structure": "a calculated one from the Open Quantum Materials Database"}, "values": {"filled_shells": {"Cs 5p": {"electrons_per_atom": 6.0, "centre_eV": -9.4, "lower_mark_eV": -9.9, "upper_mark_eV": -9.2}, "K 3p": {"electrons_per_atom": 6.0, "centre_eV": -15.13, "lower_mark_eV": -15.2, "upper_mark_eV": -15.1}, "Bi 6s": {"electrons_per_atom": 1.8, "centre_eV": -10.15, "lower_mark_eV": -10.6, "upper_mark_eV": -8.1}, "Bi 6p": {"electrons_per_atom": 4.8, "centre_eV": -1.51, "lower_mark_eV": -3.2, "upper_mark_eV": -0.5}}, "shares_within_0.3_eV_of_the_valence_band_top_percent": {"Bi 6p": 95, "the rest": 5}, "shares_within_0.3_eV_of_the_conduction_band_bottom_percent": {"Bi 6s": 23, "Bi 6p": 10, "the rest": 67}, "shares_of_the_highest_filled_state_percent": {"Bi 6p": 97, "the rest": 3}, "shares_of_the_lowest_empty_state_percent": {"Bi 6s": 26, "Bi 6p": 2, "the rest": 72}}, "ground_state": {"method": "r²SCAN+rVV10", "program": "our DFT code", "energy_above_hull_meV_per_atom": 13, "magnetic_order": "none"}, "notes_on_the_results": {"notes": ["The highest energy at which Cs 5p holds most of the states is −9.11 eV, and the next band begins 5.70 eV above that. The highest energy at which K 3p holds most of the states is −15.06 eV, and the next band begins 4.25 eV above that.", "At the conduction-band bottom the band is so light that few k-points lie near it, so the shares within 0.3 eV of it may be off by 10 points.", "The rest of the states lies in shells that aren't named, such as most elements' outer s, or in no orbital, as between the atoms. At the conduction-band bottom it is so large that the named shells are a poor description. Most metals' empty p shells aren't projected on, so their neighbours' counts and shares take in part of that weight."]}, "run_times": {"this_property": ["Our DFT code, r²SCAN+rVV10 single point with density of states (6 atoms, 144 k-points, 847-point k-mesh for the density of states): 33 s on 16 vCPUs (Intel Xeon)."]}}